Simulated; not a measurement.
{"formula": "CsKEu2Bi2", "space_group": "P4mm", "property": "relaxed structure and formation energy", "method": {"name": "r²SCAN+rVV10", "program": "our DFT code"}, "notes": ["A learned potential took the relaxation's first steps, and DFT finished it. No distortion of lower symmetry was looked for, except any that an order of spins or orbitals brings, so the crystal may be unstable against one.", "The values with spin–orbit coupling rest on a further run, with no atom moved and the spins started along c. All the others leave it out. In our tests on six compounds, our DFT code and VASP differed by 0.01 eV per atom on average in the coupling's effect on the formation energy.", "The hull is built from a list of measured and predicted phases of these elements, in the same method. Most of those were relaxed by a learned potential and then loosely by DFT, which in a few left the potential's cell as it was.", "Without spin–orbit coupling, which lowers free atoms of Tl, Pb, Bi and Po, the cohesive energy is too high.", "A label such as Bi1 counts that element's sites, in the structure's order.", "Our list of phases has no other structure of this formula, so none was compared.", "r²SCAN can make the volume of a compound of divalent Eu 5% too small.", "With spin–orbit coupling a gap in r²SCAN+rVV10 is usually too narrow, so it needn't be nearer the real one than the gap without.", "r²SCAN+rVV10 can choose the wrong magnetic order, or give one to a crystal that really has none."], "caution": "Some of these results are doubtful; see the notes after them.", "structure": {"cell": {"a": 5.566, "c": 8.747}, "sites": [["Cs", "1a", 0, 0, 0], ["K", "1b", 0.5, 0.5, 0.2648], ["Eu", "2c", 0.5, 0, 0.6337], ["Bi", "1a", 0, 0, 0.4293], ["Bi", "1b", 0.5, 0.5, 0.8422]], "relaxed_in": "r²SCAN+rVV10", "before_relaxation": {"source": "a calculated one from the Open Quantum Materials Database", "space_group": "P4mm", "cell": {"a": 5.601, "c": 8.824}, "sites": [["Cs", "1a", 0, 0, 0], ["K", "1b", 0.5, 0.5, 0.2669], ["Eu", "2c", 0.5, 0, 0.6331], ["Bi", "1a", 0, 0, 0.4313], ["Bi", "1b", 0.5, 0.5, 0.8374]]}}, "values": {"formation_energy_eV_per_atom": -0.818, "energy_above_hull_meV_per_atom": 43, "cohesive_energy_eV_per_atom": 2.75, "band_gap_eV": 0.17, "gap_is_direct": true, "least_direct_gap_eV": 0.17, "density_g_per_cm3": 5.48, "volume_Å3_per_atom": 45.16, "magnetic_order": "ferromagnetic", "kind_of_order_is_decided_in_this_method": false, "net_moment_μB_per_formula_unit": 14.0, "formation_energy_with_spin_orbit_eV_per_atom": -0.804, "band_gap_with_spin_orbit_eV": 0.0, "dimensions_of_bonding": 3, "is_polar": true, "nearest_neighbours_Å": {"Eu–Bi": 3.31, "K–Bi": 3.7, "Cs–Bi": 3.76}, "neighbours": {"Cs": "5 Bi (1 at 3.76 and 4 at 4.17 Å), 4 Eu at 4.24 Å and 4 K at 4.57 Å [1 more Bi at 4.99 Å]", "K": "5 Bi (1 at 3.70 and 4 at 4.19 Å), 4 Eu at 4.26 Å and 4 Cs at 4.57 Å", "Eu": "4 Bi (2 at 3.31 and 2 at 3.33 Å), 4 Eu at 3.94 Å, 2 Cs at 4.24 Å and 2 K at 4.26 Å", "Bi1": "4 Eu at 3.31 Å, 1 Cs at 3.76 Å and 4 K at 4.19 Å", "Bi2": "4 Eu at 3.33 Å, 1 K at 3.70 Å and 4 Cs at 4.17 Å"}, "lowest_mixture_of_other_formulas": [{"formula": "CsK2Bi", "space_group": "Fm-3m", "share_of_atoms": 0.333, "formation_energy_eV_per_atom": -0.552, "structure_is_from": "the Materials Project"}, {"formula": "CsEuBi", "space_group": "P4/nmm", "share_of_atoms": 0.25, "formation_energy_eV_per_atom": -0.862, "structure_is_from": "OQMD"}, {"formula": "Eu5Bi3", "space_group": "Pnma", "share_of_atoms": 0.222, "formation_energy_eV_per_atom": -1.081, "structure_is_by_analogy": true}, {"formula": "Eu4Bi3", "space_group": "I-43d", "share_of_atoms": 0.194, "formation_energy_eV_per_atom": -1.138, "structure_is_from": "the Materials Project"}], "energy_above_that_mixture_meV_per_atom": 43}, "notes_on_the_results": {"notes": ["The formation energy is relative to bcc Cs, bcc K, distorted bcc Eu (antiferromagnetic in r²SCAN+rVV10) and rhombohedral Bi.", "The Eu₅Bi₃ in the mixture lies 10 meV per atom below a measured form, which is in space group P6_3/mcm (COD 4002407).", "The magnetic order is undecided, since the lowest states are too close to rank with confidence.", "The gap depends on the order: in r²SCAN+rVV10 and on the same k-points, another state, with opposed spins and no net moment, has a gap that is 0.08 eV wider.", "The band gap is direct, at M. Both edges of the gap belong to the majority spin. The valence bands are as high at a point near k = (0.29, 0.29, 0.5), to within 0.01 eV. r²SCAN puts europium's filled 4f states too high, so the real gap may be much wider than r²SCAN's. Here k is in the reciprocal axes of the conventional cell.", "With spin–orbit coupling any gap is at most 0.01 eV."], "on_the_method": {"known_error": "On compounds with a large volume per atom in our tests, it missed measured formation enthalpies by 0.06 eV per atom and volumes by 1.7% on average. Its competing phases and elements may have used any of our builds. Put on one zero, their energies agreed within 0.13 meV per atom in nine of ten, but about one magnetic run in fifty ended in another state."}}, "run_times": {"relaxation_and_ground_state": ["The learned potential PET-OMat, first guess at the structure, which DFT may not use (6 atoms): 10 s on 4 vCPUs (AMD EPYC).", "Our DFT code, r²SCAN+rVV10 single point, 9 runs (spin-polarised): from 12 s (6 atoms, 75 k-points, light settings) to 34 s (6 atoms, 256 k-points) on 4 vCPUs, summing to 2.9 min.", "Our DFT code, r²SCAN+rVV10 single point, 3 runs (spin-polarised, light settings): from 9 s to 13 s (both of those: 24 atoms, 16 k-points) on 16 vCPUs, summing to 34 s.", "Our DFT code, r²SCAN+rVV10 relaxation, 4 runs (spin-polarised): from 10 s (6 atoms, 64 k-points, 5 steps) to 27 s (12 atoms, 100 k-points, 2 steps) on 16 vCPUs, summing to 78 s.", "Our DFT code, r²SCAN+rVV10 single point with band energies, 2 runs (6 atoms, 200 k-points, spin-polarised): 15 s (bands at 40 k-points) and 20 s (bands at 67 k-points) on 16 vCPUs (AMD EPYC).", "Our DFT code, r²SCAN+rVV10 single point with band energies (6 atoms, 75 k-points, bands at 12 k-points, spin-polarised): 13 s on 4 vCPUs (AMD EPYC).", "Our DFT code, r²SCAN+rVV10+SOC single point with band energies (6 atoms, 75 k-points, bands at 12 k-points): 8 s on 16 vCPUs (AMD EPYC).", "Together these used 55 vCPU-minutes."]}}